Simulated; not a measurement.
{"formula": "InVBr2F", "space_group": "P4/mmm", "property": "orbital make-up of the electronic states", "method": {"name": "r²SCAN+U (U = 1 eV on V), with Löwdin's projections of the states", "program": "our DFT code", "known_error": "In our tests on eleven compounds of Cr to Ni, VASP's U, which acts on other orbitals than our DFT code's, gave the d states 1 to 9 points more of the valence edge, in one made the lowest empty state another band's, and moved the d states' centre up by up to 0.4 eV and the anion's p down by up to 0.6 in the five where those were compared, while another choice of orbitals often changes a share by 10 to 60% of itself."}, "notes": ["Our DFT code projects the states on free atoms' orbitals, made orthogonal by Löwdin's method, and our own script averages over energy, so counts and shares are approximate.", "A shell's centre is the mean energy of the middle 80% of its filled states, over all its element's atoms, and its marks are the means around their 10% and 90% points. Its count includes its share of the bonds, so a formally empty shell has one too.", "What a shell has below the lowest energy that is counted, as in the 2s bands of N, O and F, is left out, so its count can be short.", "Energies are from the valence-band top, and states are counted down to −12 eV, or −17 for In 5s. A shell may have gaps between its marks, so its centre is a mean and needn't be a level. Weight in a distant band can pull a mark far out, and the centre too.", "The U lowers the filled states of the shell that it acts on and raises the empty ones, so these figures depend on its size.", "The shares of the highest filled and the lowest empty state are means over any states that are degenerate with them. Those within 0.3 eV can differ, since a flatter band nearby can outweigh that state.", "The rest of the states lies in shells that aren't named, such as most elements' outer s, or in no orbital, as between the atoms. Most metals' empty p shells aren't projected on, so their neighbours' counts and shares take in part of that weight.", "These states are calculated without spin–orbit coupling, which would split Br 4p and In 5p.", "The remaining notes are on the crystal's structure and ground state.", "In our tests on five chlorides and bromides, the gap in r²SCAN with a U was up to 1.5 eV too narrow. We have tested no fluoride, whose gap may be several eV too narrow.", "r²SCAN+U can choose the wrong magnetic order, or give one to a crystal that really has none."], "values": {"filled_shells": {"In 5s": {"electrons_per_atom": 1.9, "centre_eV": -3.03, "lower_mark_eV": -5.6, "upper_mark_eV": -1.1}, "In 5p": {"electrons_per_atom": 0.7, "centre_eV": -3.72, "lower_mark_eV": -5.2, "upper_mark_eV": -1.7}, "V 3d": {"electrons_per_atom": 3.5, "centre_eV": -0.9, "lower_mark_eV": -4.7, "upper_mark_eV": 0.0}, "Br 4p": {"electrons_per_atom": 5.4, "centre_eV": -3.49, "lower_mark_eV": -5.1, "upper_mark_eV": -2.0}, "F 2p": {"electrons_per_atom": 5.7, "centre_eV": -5.01, "lower_mark_eV": -6.2, "upper_mark_eV": -3.4}}, "shares_within_0.3_eV_of_the_valence_band_top_percent": {"V 3d": 85, "F 2p": 7, "Br 4p": 5, "In 5s": 1, "In 5p": 1, "the rest": 1}, "shares_within_0.3_eV_of_the_conduction_band_bottom_percent": {"In 5p": 85, "Br 4p": 3, "In 5s": 1, "the rest": 10}, "shares_of_the_highest_filled_state_percent": {"V 3d": 83, "F 2p": 8, "Br 4p": 8}, "shares_of_the_lowest_empty_state_percent": {"In 5p": 89, "the rest": 11}}, "structure": {"cell": {"a": 5.41, "c": 4.063}, "sites": [["In", "1a", 0, 0, 0], ["V", "1d", 0.5, 0.5, 0.5], ["Br", "2e", 0, 0.5, 0.5], ["F", "1c", 0.5, 0.5, 0]], "relaxed_in": "r²SCAN+U (U = 1 eV on V)", "starting_structure": "a calculated one from the Alexandria database"}, "ground_state": {"method": "r²SCAN+U", "program": "our DFT code", "energy_above_hull_meV_per_atom": 96, "magnetic_order": "antiferromagnetic"}, "run_times": {"this_property": ["Our DFT code, r²SCAN+U single point with density of states (10 atoms, 5×5×5 k-mesh, 10×10×10 k-mesh for the density of states, spin-polarised): 34 s on 16 vCPUs (Intel Xeon)."]}}